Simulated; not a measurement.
{"material": "amorphous Zr₅₇Al₂₇Y₁₆ oxynitride with 10% N", "nominal_atomic_percent": {"Al": 10.0, "N": 6.3, "O": 56.67, "Y": 5.93, "Zr": 21.11}, "how_its_cells_were_made": "The learned potential PET-MAD-S 1.6 cooled 6 melts of about 101 atoms (starting temperature 3300 to 4100 K) at 72 to 91 K/ps, with its pressure corrected to DFT's, to 45% of their starting temperature, and then to 300 K in a few ps. VASP, in r²SCAN+rVV10 without spin, then relaxed each glass's atoms and volume at 0 K. Springs kept the hot anions from pairing. So fast a quench leaves more disorder than a real glass has, and the composition may really crystallise or unmix.", "cells": 6, "density": {"method": "The volume that VASP's r²SCAN+rVV10 gave after the learned potential's quench.", "known_error": "It was 4% from the measured density (root mean square) in 45 oxide glasses and dense films.", "g_per_cm3": 5.08}, "thermal_conductivity": {"method": "Calculated by the harmonic theory of Allen and Feldman, in r²SCAN+rVV10 without spin, by our plane-wave PAW DFT code. That relaxed each cell's atoms again at its volume, to 0.003 eV/Å, and found its force constants by perturbation theory, at 500 eV and Γ. They were interpolated to 4×4×4 wavevectors, with the long-ranged forces of the Born charges. A mode's diffusivity sums its couplings to the others by the heat flux, and we gave that sum's delta function a Gaussian's standard deviation of 1.1 to 1.2 meV, which is four spacings of the lower half of the modes. The modes have Bose–Einstein statistics, and the structure is frozen at every temperature. Anharmonicity, the long free paths of sound waves, any electrons' heat and a film's interfaces are left out.", "known_error": "It usually reads low, and it failed its check on films. For about 55 bulk oxide glasses at room temperature, it gave a median 0.8 of the measured value, and 0.65 to 1.1 for eight in ten. About a quarter of those were measured as diffusivities, which we multiplied by our own heat capacities. For 19 oxide and nitride films the median was 0.8 too, but that range was 0.5 to 1.6, and it predicted the changes between one laboratory's films no better than assuming none. In–Zn and In–Ga–Zn oxides read 0.45 to 0.75, and no oxide of Hf or Zr could be checked. Other temperatures are nearly unchecked, and the cold values can be much lower still, as Si₃N₄'s was at 100 K.", "numerical_tests": "In tests on three to fourteen oxide cells each, other k-points, a higher cutoff or HSE06 moved the value at 300 K by under 2%. Twice the atoms moved Al₂O₃'s by 2%, and SiO₂'s by −1 ± 8%. VASP's force constants, with our own sum, agreed within 3% in two cells.", "cautions": ["Some of these results are doubtful; see the notes after them."], "at_300_k_w_per_m_k": 1.03, "its_standard_error_over_the_cells": 0.02, "by_cell_at_300_k_w_per_m_k": {"1": 0.992, "2": 1.04, "3": 1.02, "4": 0.992, "5": 1.11, "6": 1.05}, "thermal_diffusivity_at_300_k_mm2_per_s": 0.412, "by_temperature_w_per_m_k": {"100 K": 0.483, "150 K": 0.695, "200 K": 0.848, "250 K": 0.957, "300 K": 1.03, "400 K": 1.13, "500 K": 1.18, "600 K": 1.21}, "notes_on_the_results": {"cautions": ["In cell 3, some interpolated modes away from Γ are imaginary, and are left out."]}}, "minimum_thermal_conductivity": {"method": "Cahill and Pohl's formula, for comparison, with the speeds of sound from Voigt's averages of VASP's r²SCAN+rVV10 elastic constants. For those a learned potential proposed how the ions follow a strain.", "known_error": "For about 75 oxides and nitrides, the value at 300 K was a median 1.0 times the measured one, and 0.7 to 1.6 for eight in ten. Such cells' Young's moduli average about a fifth under the measured ones, so the speeds are probably a tenth low.", "longitudinal_and_transverse_speeds_km_per_s": [6.3, 3.31], "at_300_k_w_per_m_k": 1.1, "at_high_temperature_w_per_m_k": 1.4}, "thermodynamics": {"method": "Our harmonic sums over the same r²SCAN+rVV10 modes of our DFT code, at constant volume.", "known_error": "They weren't checked against measurements. They leave out anharmonicity, expansion, the glass transition and the configurational entropy.", "heat_capacity_j_per_g_k": {"100 K": 0.182, "150 K": 0.292, "200 K": 0.379, "250 K": 0.445, "300 K": 0.494, "400 K": 0.556, "500 K": 0.592, "600 K": 0.613}, "vibrational_entropy_at_300_k_j_per_k_and_mole_of_atoms": 17.8, "zero_point_energy_mev_per_atom": 72.4}, "vibrations": {"method": "Our sums over the same harmonic r²SCAN+rVV10 modes and Allen–Feldman diffusivities of our DFT code, with the cells pooled. A participation ratio is 1 where all atoms share a mode's energy equally.", "known_error": "They weren't checked against measurements. In four cells of various glasses, VASP's wavenumbers agreed within about 5 cm⁻¹ (root mean square). So small a cell describes the lowest band poorly, and overstates a localised mode's participation ratio.", "columns": ["per cent of the modes", "their mean diffusivity in mm²/s", "per cent of the conductivity at 300 K", "their mean participation ratio at Γ", "per cent of the infrared intensity at Γ, by the Born charges of every cell"], "by_wavenumber_per_cm": {"0 to 50": [0.9, 1.486, 4.3, 0.18, 0.1], "50 to 100": [4.7, 0.681, 10.4, 0.25, 0.9], "100 to 150": [8.1, 0.535, 13.9, 0.28, 1.9], "150 to 200": [8.8, 0.485, 13.3, 0.35, 3.7], "200 to 250": [8.5, 0.437, 11.1, 0.42, 6.6], "250 to 300": [8.5, 0.389, 9.5, 0.44, 9.6], "300 to 350": [8.0, 0.359, 7.8, 0.44, 12.6], "350 to 400": [7.6, 0.34, 6.6, 0.41, 12.6], "400 to 450": [7.4, 0.334, 5.9, 0.39, 10.8], "450 to 500": [7.2, 0.309, 4.8, 0.37, 10.5], "500 to 550": [6.6, 0.285, 3.8, 0.33, 8.0], "550 to 600": [5.2, 0.268, 2.5, 0.32, 6.1], "600 to 650": [4.3, 0.276, 2.0, 0.29, 4.3], "650 to 700": [4.0, 0.273, 1.6, 0.27, 3.8], "700 to 750": [3.8, 0.256, 1.3, 0.24, 3.0], "750 to 800": [3.0, 0.238, 0.8, 0.16, 2.3], "800 to 850": [1.8, 0.195, 0.4, 0.09, 1.9], "850 to 900": [1.0, 0.092, 0.1, 0.06, 0.9], "900 to 950": [0.3, 0.065, 0.0, 0.03, 0.3], "950 to 1000": [0.1, 0.015, 0.0, 0.02, 0.1]}}, "dielectric_response": {"method": "Perturbation theory in r²SCAN+rVV10 by our DFT code, on a shifted 2×2×2 mesh, with the ions' part from the harmonic modes at Γ. One soft mode can dominate that part in a cell, so these are medians over every cell.", "known_error": "These weren't themselves checked against measurements. In 356 oxide cells both constants were a median 2% above those of a method in VASP, whose static constant erred by about 25% against measured oxides. That one was 1.6 to 1.8 times too high for five of nine films with much La or Zr, and only 0.4 to 0.6 of the four highest measured constants, those of Nb₂O₅, SrTa₂O₆, LaLuO₃ and a bismuth borate.", "electronic_dielectric_constant": 4.47, "static_dielectric_constant": 21.5, "mean_born_charges_e": {"Al": 2.95, "N": -3.01, "O": -2.44, "Y": 3.96, "Zr": 4.94}}, "run_times": ["r²SCAN+rVV10 relaxation, perturbation theory with a field and Allen–Feldman sums in our DFT code, 6 runs (100 to 105 atoms): 452 to 690 s each on 16 vCPUs (AMD EPYC)."]}